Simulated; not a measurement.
{"formula": "Ca2Pt3Zn", "space_group": "R-3m", "property": "Bader charges", "method": {"name": "r²SCAN, with Bader's analysis of the density", "program": "our DFT code", "known_error": "In our tests on over 100 crystals, our DFT code's and VASP's mean charges of an element differed by 0.01 e in the median, and by about 0.3 e at most, in perchlorates, where our DFT code's match a calculation with all the electrons."}, "notes": ["A Bader charge is not an oxidation state: in a salt it's usually smaller, and in an alloy it also counts how the atoms share the space.", "Our own script averages the atoms' charges, and gives any maximum of the density on a bond between two like atoms of a non-metal or metalloid to those atoms.", "Electrons between the atoms, as in an electride, count as an atom's unless the density has a maximum there.", "The values leave out spin–orbit coupling."], "values": {"mean_charges_e": {"Ca": 1.38, "Pt": -1.02, "Zn": 0.31}, "mean_basin_volumes_Å3": {"Ca": 12.9, "Pt": 23.6, "Zn": 13.5}}, "structure": {"cell": {"a": 5.56, "c": 12.343}, "sites": [["Ca", "6c", 0, 0, 0.3746], ["Pt", "9d", 0.5, 0, 0.5], ["Zn", "3a", 0, 0, 0]], "relaxed_in": "r²SCAN", "starting_structure": "a calculated one from the Alexandria database"}, "ground_state": {"method": "r²SCAN", "program": "our DFT code", "energy_above_hull_meV_per_atom": 0, "magnetic_order": "none"}, "run_times": {"this_property": ["Our DFT code, r²SCAN single point with Bader charges (6 atoms, 900 k-points): 15 s on 4 vCPUs (AMD EPYC)."]}}